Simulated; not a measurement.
{"formula": "Sc4Hf2Zr", "space_group": "Immm", "property": "relaxed structure and formation energy", "method": {"name": "r²SCAN", "program": "dft", "known_error": "On alloys and other crystals with few anions or none in our tests, it missed measured formation enthalpies by 0.05 eV per atom and volumes by 1.5% on average. Its competing phases and elements may have used any of our builds. Put on one zero, their energies agreed within 0.13 meV per atom in nine of ten, but about one magnetic run in fifty ended in another state."}, "notes": ["A learned potential took the relaxation's first steps, and DFT finished it. No distortion of lower symmetry was looked for, except any that an order of spins or orbitals brings, so the crystal may be unstable against one.", "The values with spin–orbit coupling rest on a further run, with no atom moved and the spins started along c. All the others leave it out.", "The hull is built from a list of measured and predicted phases of these elements, in the same method. Most of those were relaxed by a learned potential and then loosely by DFT, which in a few left the potential's cell as it was.", "In our tests the cohesive energies of 22 transition metals missed by 0.4 eV per atom on average, and a compound carries its elements' errors in proportion.", "The states at the Fermi level are averaged over about 0.1 eV.", "A label such as Sc1 counts that element's sites, in the structure's order.", "The formation energy is relative to hcp Sc (ferromagnetic in r²SCAN, unlike the real metal; the moments lower that metal by about 40 meV per Sc atom), hcp Hf and ω-Zr (lower in r²SCAN than its usual form).", "Our list of phases has no other structure of this formula, so none was compared."], "caution": "Some of these results are doubtful; see the notes after them.", "structure": {"cell": {"a": 3.196, "b": 5.014, "c": 20.709}, "sites": [["Sc", "4i", 0, 0, 0.1398], ["Sc", "4i", 0, 0, 0.2957], ["Hf", "4j", 0.5, 0, 0.4323], ["Zr", "2b", 0, 0.5, 0.5]], "relaxed_in": "r²SCAN", "before_relaxation": {"source": "a calculated one from the Alexandria database", "space_group": "Immm", "cell": {"a": 3.197, "b": 5.001, "c": 20.605}, "sites": [["Sc", "4i", 0, 0, 0.1403], ["Sc", "4i", 0, 0, 0.2955], ["Hf", "4j", 0.5, 0, 0.4317], ["Zr", "2b", 0, 0.5, 0.5]]}}, "values": {"formation_energy_eV_per_atom": 0.046, "energy_above_hull_meV_per_atom": 54, "cohesive_energy_eV_per_atom": 4.89, "band_gap_eV": 0.0, "states_at_fermi_level_per_eV_per_atom": 0.82, "unenhanced_sommerfeld_coefficient_mJ_per_K2_per_mol_of_atoms": 1.93, "density_g_per_cm3": 6.29, "volume_Å3_per_atom": 23.7, "magnetic_order": "ferromagnetic", "kind_of_order_is_decided_in_this_method": false, "net_moment_μB_per_formula_unit": 1.03, "formation_energy_with_spin_orbit_eV_per_atom": 0.045, "band_gap_with_spin_orbit_eV": 0.0, "states_at_fermi_level_with_spin_orbit_per_eV_per_atom": 0.83, "dimensions_of_bonding": 3, "is_polar": false, "nearest_neighbours_Å": {"Hf–Hf": 2.81, "Sc–Hf": 2.92, "Sc–Sc": 3.2, "Zr–Zr": 3.2}, "neighbours": {"Sc1": "2 Hf at 2.92 Å, 7 Sc (2 at 3.20, 1 at 3.23 and 4 at 3.26 Å) and 2 Zr at 3.31 Å", "Sc2": "11 Sc at 3.20 to 3.53 Å and 2 Hf at 3.25 Å", "Hf": "3 Hf (1 at 2.81 and 2 at 3.20 Å), 4 Sc (2 at 2.92 and 2 at 3.25 Å) and 4 Zr at 3.29 Å", "Zr": "2 Zr at 3.20 Å, 8 Hf at 3.29 Å and 4 Sc at 3.31 Å"}, "lowest_mixture_of_other_formulas": [{"formula": "Sc", "share_of_atoms": 0.529}, {"formula": "ScHf5", "space_group": "P-62m", "share_of_atoms": 0.257, "formation_energy_eV_per_atom": -0.006, "structure_is_from": "the Materials Project"}, {"formula": "HfZr2", "space_group": "P6/mmm", "share_of_atoms": 0.214, "formation_energy_eV_per_atom": -0.03, "structure_is_from": "OQMD"}], "energy_above_that_mixture_meV_per_atom": 54}, "notes_on_the_results": {"notes": ["The magnetic order is undecided, since the lowest states are too close to rank with confidence. DFT often gives a metal weak moments that the real one lacks, so this one's may not be real."]}, "run_times": {"relaxation_and_ground_state": ["The learned potential PET-MAD, first guess at the structure, which DFT may not use (7 atoms): 11 s on 4 vCPUs (AMD EPYC).", "r²SCAN single point, 8 runs: from 8 s (7 atoms, 64 k-points, spin-polarised) to 59 s (14 atoms, 96 k-points, spin-polarised, light settings) on 4 vCPUs (AMD EPYC), summing to 4.0 min.", "r²SCAN single point, 8 runs (spin-polarised): from 21 s (7 atoms, 640 k-points) to 57 s (14 atoms, 120 k-points, light settings) on 16 vCPUs, summing to 5.0 min.", "r²SCAN relaxation (7 atoms, 240 k-points, spin-polarised, 5 steps): 15 s on 16 vCPUs (AMD EPYC).", "r²SCAN single point with band energies (7 atoms, 640 k-points, bands at 286 k-points, spin-polarised): 31 s on 16 vCPUs (AMD EPYC).", "r²SCAN single point with density of states (7 atoms, 120 k-points, 960-point k-mesh for the density of states, spin-polarised): 12 s on 16 vCPUs (AMD EPYC).", "r²SCAN+SOC single point with density of states (7 atoms, 120 k-points, 960-point k-mesh for the density of states): 34 s on 16 vCPUs (AMD EPYC).", "Together these used 2.0 vCPU-hours."]}}